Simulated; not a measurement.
{"formula": "Zr3WN6", "space_group": "Cmc2_1", "property": "Pockels effect", "method": {"name": "r²SCAN perturbation theory for χ⁽²⁾, the Raman tensors, the Born charges and the vibrations at Γ, in a clamped cell at 0 K and at low optical frequency", "program": "The DFT code, with our own scripts for combining those by Veithen, Gonze and Ghosez's formula", "known_error": "In our tests on ten bulk crystals with gaps over 1.5 eV in r²SCAN, a main entry was typically 16% from the measured one and 0.6 to 1.3 times it, but three or four times off against films of AlN and GaN, and other entries were rougher."}, "notes": ["r is in Voigt's notation, with x, y and z along a, b and c. Symmetry gives the entries that aren't listed, and all change sign in the inverted crystal.", "Each largest value is over all polarisations of the light and directions of the field. The field's sense, which isn't given, is the one that makes r positive, and its parts' signs follow that.", "A field E changes the refractive index n by −n³rE/2.", "The values leave out spin–orbit coupling.", "The remaining notes are on the crystal's structure and ground state.", "The gap in r²SCAN is typically 20 to 30% too narrow, by our tests."], "values": {"largest_r_pm_per_V": 3.81, "largest_n3r_pm_per_V": 95.6, "largest_n3r_over_the_permittivity_along_the_field_pm_per_V": 3.37, "of_the_largest_r": {"light_polarised": "along b", "field": "along c", "electrons_part_pm_per_V": 1.6, "ions_part_pm_per_V": 2.2, "clamped_permittivity_along_the_field": 28.3, "vibrations_that_give_most": [{"frequency_cm-1": 340, "part_pm_per_V": 0.78, "kinetic_energy": "78% on N and 20% on Zr"}, {"frequency_cm-1": 188, "part_pm_per_V": 0.61, "kinetic_energy": "69% on Zr and 23% on N"}, {"frequency_cm-1": 697, "part_pm_per_V": 0.55, "kinetic_energy": "94% on N"}]}, "of_the_largest_n3r": {"light_polarised": "along c", "field": "along c", "refractive_index": 3.054, "r_pm_per_V": 3.36, "electrons_part_pm_per_V": 1.42, "ions_part_pm_per_V": 1.93, "vibrations_that_give_most": [{"frequency_cm-1": 505, "part_pm_per_V": 0.74, "kinetic_energy": "97% on N"}, {"frequency_cm-1": 172, "part_pm_per_V": 0.64, "kinetic_energy": "67% on Zr and 25% on W"}]}, "r_pm_per_V": {"r23": -3.81, "r33": 3.36, "r42": -2.03, "r13": -1.35, "r51": -1.05}, "electrons_parts_pm_per_V": {"r23": -1.6, "r33": 1.42, "r42": -1.4, "r13": -0.75, "r51": -0.69}, "ions_parts_pm_per_V": {"r23": -2.2, "r33": 1.93, "r42": -0.63, "r13": -0.6, "r51": -0.35}, "refractive_indices_for_light_polarised": {"along a": 2.938, "along b": 2.857, "along c": 3.054}}, "structure": {"cell": {"a": 8.592, "b": 10.934, "c": 5.321}, "sites": [["Zr", "4a", 0, 0.0951, 0], ["Zr", "8b", 0.1953, 0.4041, 0.0538], ["W", "4a", 0, 0.299, 0.5816], ["N", "4a", 0, 0.2875, 0.2274], ["N", "4a", 0, 0.4568, 0.7186], ["N", "8b", 0.1616, 0.019, 0.2777], ["N", "8b", 0.1631, 0.2299, 0.7531]], "relaxed_in": "r²SCAN", "starting_structure": "a calculated one from the Alexandria database"}, "ground_state": {"method": "r²SCAN", "program": "dft", "energy_above_hull_meV_per_atom": 0, "magnetic_order": "none"}, "notes_on_the_results": {"notes": ["The electrons' response keeps r²SCAN's own gap, which is about 2.1 eV on its k-mesh, though a mesh can miss the band edges. The cell is clamped, as above its acoustic resonances, so the part that a piezoelectric strain adds is left out.", "The ratio of n³r to the clamped permittivity along the field is largest for about the same light and field as n³r. That permittivity is 28.3."]}, "run_times": {"this_property": ["r²SCAN DFPT Raman tensors and χ⁽²⁾ with their ground state (20 atoms, 80 k-points, further k-points of its own for the field's response): 3.2 min on 16 vCPUs (Intel Xeon).", "r²SCAN DFPT Γ-point phonons, permittivity and Born charges with their ground state (20 atoms, 75 k-points, further k-points of its own for the field's response): 78 s on 16 vCPUs (AMD EPYC).", "Together these used 72 vCPU-minutes."]}}